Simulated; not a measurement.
{"formula": "FeAu4", "space_group": "I4/mmm", "property": "plasma frequency and Fermi velocity", "method": {"name": "r²SCAN", "program": "The DFT code and BoltzTraP2 26.3.1", "known_error": "In our tests on 28 metals, its plasma frequencies missed the measured ones by 13% in the median and were mostly too high, most of all in the magnets Fe and FeSn, at 1.7 and 2.6 times the measured."}, "notes": ["BoltzTraP2 interpolated the bands from 1380 irreducible k-points. The sums over the Fermi surface are at 300 K, without spin–orbit coupling. The plasma frequency is Drude's, unscreened. All electrons are taken to have one mean free path λ, which isn't calculated. Correlations that make electrons heavier are left out.", "These are the figures of the magnetic order that is given, and can change much with that order.", "The remaining notes are on the crystal's structure and ground state.", "r²SCAN puts the magnetic metals Cr, Fe and Co too low in energy beside many of their compounds, so one that has been made can seem unstable, most of all where that element is among its competing phases.", "r²SCAN can give a metal moments that are too large, or that the real one lacks, and can choose the wrong order."], "values": {"plasma_frequency_eV": 6.87, "rms_fermi_velocity_1e5_m_per_s": 8.43, "resistivity_times_mean_free_path_1e-16_ohm_m2": 10.2, "lowest_plasma_frequency_eV": 6.46, "highest_plasma_frequency_eV": 7.06, "resistivity_times_mean_free_path_along_best_axis_1e-16_ohm_m2": 9.02, "resistivity_times_mean_free_path_along_worst_axis_1e-16_ohm_m2": 13.6, "spin_polarisation_of_current_percent": 48}, "structure": {"cell": {"a": 2.872, "c": 20.126}, "sites": [["Fe", "2a", 0, 0, 0], ["Au", "4e", 0, 0, 0.1975], ["Au", "4e", 0, 0, 0.4096]], "relaxed_in": "r²SCAN", "starting_structure": "a calculated one from the Alexandria database"}, "ground_state": {"method": "r²SCAN", "program": "dft", "energy_above_hull_meV_per_atom": 31, "magnetic_order": "ferromagnetic"}, "notes_on_the_results": {"notes": ["The plasma frequency is 7.06 eV in the ab plane and 6.46 along c, with a root mean square of 6.87.", "The resistivity times λ is 9.02 × 10⁻¹⁶ Ω m² in the ab plane and 13.6 along c, with a harmonic mean of 10.2.", "The mean plasma frequency is 5.90 eV for the majority spin and 3.51 eV for the minority spin, which add in squares. In these sums the two spins have 0.13 and 0.29 states per eV and atom, with root-mean-square velocities of 12.8 and 5.22 × 10⁵ m/s. With one relaxation time, the current's spin polarisation is 48%, in favour of the majority spin."]}, "run_times": {"this_property": ["r²SCAN single point with band energies (5 atoms, 1,152 k-points, bands at 106 k-points, spin-polarised): 27 s on 4 vCPUs (AMD EPYC).", "r²SCAN single point with band energies, 8 runs (5 atoms, 1,152 k-points, spin-polarised): from 13 s (bands at 245 k-points) to 21 s (bands at 460 k-points) on 16 vCPUs (AMD EPYC), summing to 2.3 min.", "BoltzTraP2, band interpolation and Boltzmann transport, 4 runs (5 atoms, 12 bands): from 27 s (245 irreducible k-points) to 39 s (1,380 irreducible k-points) on 4 vCPUs (AMD EPYC), summing to 2.1 min.", "Together these used 47 vCPU-minutes."]}}